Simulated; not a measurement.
{"formula": "PdNb2O6", "space_group": "C2/c", "property": "band gap under pressure", "method": {"name": "r²SCAN, from cells of slightly less and more volume with the shape and atoms relaxed, at 0 K", "program": "dft", "known_error": "In our tests of r²SCAN on nine mostly stiff crystals without moments, the gap's dE/d ln V was on average 1.0 eV from the measured one and its dE/dP 7 meV per GPa, though a soft crystal's error per GPa can be many times that."}, "notes": ["The remaining notes are on the crystal's structure and ground state.", "In our tests on compounds of Rh, Ir, Pd, Pt or Au with oxygen or a halogen, the gap in r²SCAN was typically 30 to 50% narrower than HSE06's, which may itself be too wide."], "values": {"gap_slope_with_pressure_meV_per_GPa": 10.1, "gap_slope_with_log_volume_eV": -1.21, "least_direct_gap_slope_with_log_volume_eV": -2.84, "hydrostatic_bulk_modulus_GPa": 120}, "structure": {"cell": {"a": 17.604, "b": 4.683, "c": 5.786, "beta": 99.63}, "sites": [["Pd", "4e", 0, -0.0001, 0.25], ["Nb", "8f", 0.1712, 0.2503, 0.1371], ["O", "8f", 0.0797, 0.0278, 0.0387], ["O", "8f", 0.1405, 0.487, 0.3521], ["O", "8f", 0.2243, 0.0362, 0.8543]], "relaxed_in": "r²SCAN", "starting_structure": "a calculated one from the Open Quantum Materials Database"}, "ground_state": {"method": "r²SCAN", "program": "dft", "energy_above_hull_meV_per_atom": 67, "band_gap_eV": 1.25, "magnetic_order": "none"}, "notes_on_the_results": {"notes": ["With 2% less and more volume (steps of 0.02 in ln V), and the shape and atoms relaxed, the pressure changes by +2.43 and −2.36 GPa, which is a bulk modulus of 120 GPa. Each 1% of volume changes a by 0.41%, b by 0.52% and c by 0.09%, and the angles too.", "The r²SCAN gap changes by +25 meV when squeezed and by −24 meV when stretched, so dE/d ln V is −1.21 eV and dE/dP is 10.1 meV per GPa.", "The least direct gap changes by +58 meV when squeezed and by −56 meV when stretched, so its dE/d ln V is −2.84 eV and its dE/dP is 23.7 meV per GPa."]}, "run_times": {"this_property": ["r²SCAN relaxation in a fixed cell, 9 runs (18 atoms, 196 k-points): from 15 s (5 steps) to 42 s (7 steps) on 16 vCPUs (Intel Xeon), summing to 4.8 min.", "r²SCAN single point with band energies, 3 runs (18 atoms, 36 k-points, bands at 56 k-points): 7 to 12 s each on 16 vCPUs (Intel Xeon), summing to 27 s.", "Together these used 85 vCPU-minutes."]}}